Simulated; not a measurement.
{"formula": "Rb2Ge4O7", "space_group": "P-3m1", "property": "refractive index and optical absorption", "method": {"name": "r²SCAN by independent particles, moved to HSE06's gap, without excitons, local fields, phonons or spin–orbit coupling", "program": "dft", "known_error": "In our tests on 54 crystals with direct gaps over 1.2 eV, it missed the refractive index measured below the gap by 3% on average, while Abbe numbers were about a quarter too high, and absorption near the edge was often only half the measured."}, "notes": ["The remaining notes are on the crystal's structure and ground state.", "The gap in r²SCAN is typically 20 to 30% too narrow, by our tests."], "structure": {"cell": {"a": 5.576, "c": 8.304}, "sites": [["Rb", "2d", "1/3", "2/3", 0.4057], ["Ge", "2c", 0, 0, 0.2085], ["Ge", "2d", "1/3", "2/3", 0.8518], ["O", "1a", 0, 0, 0], ["O", "6i", 0.1708, 0.8292, 0.7196]], "relaxed_in": "r²SCAN", "starting_structure": "a guess, made by putting other elements into another crystal's structure, and relaxing or resizing it with learned potentials"}, "values": {"refractive_index_at_long_wavelengths": 1.79, "electronic_permittivity": 3.19, "refractive_index_at_589_nm": 1.83, "refractive_index_at_589_nm_by_polarisation": {"across c": 1.85, "along c": 1.79}, "birefringence_at_long_wavelengths": 0.045, "birefringence_at_589_nm": 0.055, "abbe_number": 26, "onset_of_direct_absorption_at_1_per_μm_eV": 4.65, "onset_above_band_gap_eV": 0.2, "onset_of_direct_absorption_at_10_per_μm_eV": 4.76, "direct_absorption_at_589_nm_per_μm": 0, "efficiency_of_an_ideal_solar_cell_0.5_μm_thick_by_direct_absorption_percent": 0.0}, "ground_state": {"method": "r²SCAN", "program": "dft", "energy_above_hull_meV_per_atom": 0, "magnetic_order": "none"}, "notes_on_the_results": {"notes": ["Every transition is moved up by 0.74 eV, which makes the least direct gap 4.62 eV, as in HSE06. The band gap in HSE06 is 4.45 eV, and without phonons nothing is absorbed between the two.", "The transition across r²SCAN's least direct gap, at Γ, is weak: its Kane energy 2|p|²/m is 0.90 eV, as a mean over polarisations (0.00 across c and 2.7 along c). The first transition at that point whose mean Kane energy is 1 eV or more lies 1.14 eV higher.", "The polarisations' onsets lie close together: their spread, from where one reaches 1 per μm to where all do, is 0.06 eV.", "Up to 12 eV, the mean ε₂, smoothed by 0.1 eV, has 6 peaks, of which the lowest in energy and the most prominent are 3.0 at 5.0 eV, 2.9 at 5.8 eV, 2.8 at 9.5 eV and 2.8 at 11.3 eV.", "The onsets share the error of HSE06's gap. In our tests on crystals other than halides to which it gave 4 to 6 eV, HSE06 missed 14 measured band gaps by 0.4 eV on average, nearly always too narrow, and 28 edges of absorption by as much, either way."]}, "run_times": {"this_property": ["HSE06 single point with band energies (13 atoms, 36 k-points, bands at 4 k-points): 15 s on 16 vCPUs (AMD EPYC).", "r²SCAN single point with independent-particle optics (13 atoms, 100 k-points, 104 bands, k·p interpolation between the k-points): 38 s on 4 vCPUs (AMD EPYC).", "r²SCAN single point with independent-particle optics (13 atoms, 100 k-points, 1 k-point for the optics, 25 empty bands): 12 s on 4 vCPUs (AMD EPYC).", "Together these used 7.3 vCPU-minutes."]}}